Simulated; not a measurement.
{"formula": "RbTmP4O12", "space_group": "P2_1/c", "property": "point defect", "of": {"defect": "Mg on Tm's site"}, "method": {"name": "HSE06 supercell at one k-point, with the atoms held where r²SCAN left them after a search in PBEsol, and corrected for its size", "program": "VASP 6.6.1, with our DFT code for the band gap and the permittivities, and pydefect 0.10.1 for the correction", "known_error": "Only two deep acceptors' levels were checked, which were 0.06 and 0.13 eV deeper than measured; it binds localised holes less deeply than our study in r²SCAN, by up to 2 eV in the widest gaps."}, "notes": ["Charges from +3 to −1 were calculated, in a supercell of 72 atoms whose images lie 8.8 Å apart. There, at one mean-value k-point, away from Γ, VASP relaxed 17 defect structures with PBEsol, and then, with r²SCAN, the best at each charge that the defect held. A relaxation stops, often at its first step in the second functional, once it is predicted to gain under 4 meV more in the first or 8 meV in the second, and that gain is counted. One that runs out of steps may have up to 50 meV left. The size correction (after Kumagai and Oba) uses a static permittivity of 6.1 to 7.3 by axis.", "Only the nearest neighbours are listed, so longer bonds may be left out.", "The remaining notes are on the crystal's structure and ground state.", "Tm is calculated as trivalent, with its 4f electrons held in the core, so their moment and levels are left out. Its PAW file is pslibrary's, regenerated with an added f projector that was set by agreement with VASP.", "Tm's empty 4f level may really lie below the conduction band, and narrow the gap.", "The gap in r²SCAN is usually too narrow, unless a real 4f level lies inside it."], "caution": "Some of these results are doubtful; see the notes after them.", "values": {"host_band_gap_eV": 7.58, "stable_charges": [0, -1], "further_charges_may_be_stable": true, "transition_levels": [{"charges": "0/-1", "above_valence_band_eV": 1.14, "below_conduction_band_eV": 6.44}]}, "structure": {"cell": {"a": 10.199, "b": 8.793, "c": 12.685, "beta": 124.13}, "sites": [["Rb", "4e", 0.2331, 0.0629, 0.0428], ["Tm", "4e", 0.3158, 0.7278, 0.8176], ["P", "4e", 0.0248, 0.0241, 0.2802], ["P", "4e", 0.1985, 0.6128, 0.0247], ["P", "4e", 0.3272, 0.1708, 0.3685], ["P", "4e", 0.3906, 0.0919, 0.7424], ["O", "4e", 0.0364, 0.5508, 0.9011], ["O", "4e", 0.0737, 0.5868, 0.7191], ["O", "4e", 0.1349, 0.5933, 0.3016], ["O", "4e", 0.1555, 0.1571, 0.3455], ["O", "4e", 0.1634, 0.7146, 0.0997], ["O", "4e", 0.269, 0.0469, 0.5967], ["O", "4e", 0.2807, 0.2102, 0.756], ["O", "4e", 0.2973, 0.6727, 0.9818], ["O", "4e", 0.3719, 0.0256, 0.3367], ["O", "4e", 0.4249, 0.5427, 0.325], ["O", "4e", 0.4317, 0.2437, 0.4949], ["O", "4e", 0.4745, 0.6773, 0.7429]], "relaxed_in": "r²SCAN", "starting_structure": "a calculated one from the Materials Project"}, "ground_state": {"method": "r²SCAN", "program": "our DFT code", "energy_above_hull_meV_per_atom": 0, "magnetic_order_without_4f_moments": "none"}, "notes_on_the_results": {"notes": ["VASP then ran HSE06 on two of the defect's structures and on the perfect cell, with the atoms held. Those are the states that were stable in r²SCAN or might become so, and the hybrid hasn't tested any other charge. The valence-band top is the perfect cell's highest level, moved by r²SCAN's step from its k-point to the true top, and the gap of 7.6 eV is HSE06's by our DFT code. The 4f electrons of Tm are held in the core, so any band edge, level or trapping that they would bring is left out.", "As the Fermi level rises through the gap, the defect's charge goes from 0 to −1. (0/−1) lies 1.14 eV above the valence-band top and 6.44 eV below the conduction-band bottom. No positive state was found to be stable in the gap (but no starting structure put a second hole into the first one's distortion).", "Counting from the valence-band top, the study from r²SCAN's energies, in the same gap, has (0/−1) at 2.06 eV. That study's energy at a charge of 0 isn't plain r²SCAN's, whose self-interaction tends to spread a carrier. The trapped hole's energy is taken from its orbital, as calculated in the same structure without that carrier.", "At a charge of −1, it has 7 O at 2.13 to 2.49 Å, where Tm had 8 O at 2.25 to 2.39 Å (of which 1 O is now 2.77 Å away). At a charge of 0, with one unpaired electron and 88% of the atoms' spin on two O, it has 7 O at 2.05 to 2.53 Å, where Tm had 8 O at 2.25 to 2.39 Å (of which 1 O is now 2.87 Å away), and lies 0.3 Å off the site.", "With self-interaction taken out, the study in r²SCAN traps a hole 2.06 eV from the valence-band top, at a charge of 0. Methods can differ by half an eV or more on such a carrier, even on one structure.", "HSE06 often makes so wide a gap too narrow, by a few tenths of an eV or, in the widest, by over 2 eV, so levels may lie further from one edge or both than is given, and one just inside the true gap may be missed."]}, "run_times": {"this_property": ["Our DFT code, r²SCAN single point (72 atoms, 18 k-points): 15 s on 16 vCPUs (AMD EPYC).", "Our DFT code, HSE06 single point with band energies (72 atoms, 8 k-points, bands at 1 k-point): 6.5 min on 32 vCPUs (Intel Xeon).", "Our DFT code, r²SCAN single point with band energies (72 atoms, 24 k-points, bands at 4 k-points): 28 s on 16 vCPUs (Intel Xeon).", "Our DFT code, r²SCAN DFPT Γ-point phonons, permittivity and Born charges with their ground state (72 atoms, 18 k-points): 2.2 h on 16 vCPUs (AMD EPYC).", "pydefect, finite-size charge corrections, 27 runs: 2 to 5 s each on 4 vCPUs, summing to 93 s.", "Its runs, timed or not, include those on the perfect crystal, and the semilocal search for the defect's structures."]}}